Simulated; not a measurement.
{"property": "binding energies and charge levels of a defect pair", "host": "silicon", "formula": "Si", "space_group": "Fd-3m", "defect": "Al on a site of Si next to Se on a site of Si", "symbol": "Al_Si–Se_Si", "method": "The defects' values and the gaps are calculated by DFT, and not measured. The main ones are the hybrid HSE06's, with r²SCAN's beside them where those were obtained. The program is the DFT code, a plane-wave PAW code, at 420 eV, with one mean-value k-point in each supercell. In every functional the cell is held at r²SCAN's lattice, and the host's sites and the distances between them are r²SCAN's. At each charge r²SCAN relaxed many starts in the small cell (sites, bonds made or broken, spins and random moves), and the best of those in the main cell. HSE06 then relaxed the best few at the charges that might be stable, with further starts where a carrier might settle on one atom. In the main cell the lowest states' energies add r²SCAN's change from that k-point to a 2×2×2 mesh. Charged cells have Kumagai and Oba's correction (Phys. Rev. B 89, 195205), by our own code, with the static permittivity. Band edges are the perfect crystal's in the same functional, a hybrid's from a coarse mesh plus r²SCAN's change to a fine one, and they aren't shifted to the measured gap. As a check of the size, r²SCAN's lowest structures were relaxed again in the large cell. There is no spin–orbit coupling, dispersion term or vibrational energy. Each run's spin is collinear and fixed. Open shells with no net spin were tried only on dangling bonds in a covalent crystal, or where some moments had turned over by themselves. Holes on separate anions were mostly tried only with parallel spins, so their net spin is undecided.", "known_error": "Against 60 measured levels of pairs, most of them in Si and none a deep one in an oxide, this method's HSE06 missed by 0.09 eV on average and by at most 0.42, so close levels or spins may be in the wrong order, and 14 of the 60 came out metastable or at or beyond a band's edge. Against 18 measured binding energies HSE06 missed by 0.21 eV on average and by at most 0.74, nearly always binding too strongly. Other functionals' values weren't checked against measurements. Levels in wide-gap oxides and nitrides are probably less sure, since they move with the share of exact exchange. The large cell moved about 95% of r²SCAN's levels and bindings by 0.09 eV or less, though it tends to move a layered host's further. Searching 61 defects again, with three times the random moves, found a lower state in HSE06 for 5 of them, by 0.2 to 0.5 eV, and at 7 of 183 stable charges.", "definitions": "The two parts are nearest neighbours of their kinds of site, and an interstitial lies beside its partner or on an atom beside it. A binding energy is the separate parts' energy less the pair's, so it's positive where they attract. At a fixed charge the parts share it in the cheapest way that their counted states allow, which may leave a hole (h⁺) or an electron (e⁻) to the crystal. At a given Fermi level each has its own stable charge, and electrons come and go at that level. A neutral defect is the lowest of its neutral state and its charged ones with their carriers given to the crystal, at the band's edge or self-trapped. Each charge has the lowest sites, shape and spin that were found for it, so a level may join states on unlike sites. Levels are thermodynamic. Stable charges, structures and unlabelled values are HSE06's. A level at or just beyond an edge is of a localised state, and may lie inside the real gap, above all where HSE06's is too narrow. Another functional's values are for the same charges, from its own valence band, and may lie outside its own gap. They're left out where no such state was obtained in it, or its lowest isn't counted. A state isn't counted if a carrier has over 30% of its weight spread on the far half of the atoms, so shallow, hydrogen-like levels are missing, and such a donor or acceptor shows as charged across the gap. Nor is one in which the host breaks down at an extreme charge, by joining its anions with more holes than the parts bring or by further atoms leaving their sites, though most that have a milder charge's shape do count, as do most pairs with v_O at +2. Such states weren't searched in full. A state's energy is its cell's less the perfect cell's, with its electrons exchanged at the valence band's top and no reservoir for its atoms. Its nearest atoms are in Å from its middle. An atom's moment is the spin in its share of the cell, which can be a neighbour's dangling bond's. A small v is a vacancy.", "notes_with_values_in_HSE06_unless_they_name_another_method": [], "band_gap_eV": {"HSE06": 1.14, "r2SCAN": 0.77}, "binding_energies": {"at_fixed_charge": [{"reaction": "Al_Si(-1) + Se_Si(+2) → Al_Si–Se_Si(+1)", "binding_eV": {"HSE06": 1.5, "r2SCAN": 1.47, "r2SCAN_in_the_large_cell": 1.46}}, {"reaction": "Al_Si(-1) + Se_Si(+1) → Al_Si–Se_Si(0)", "binding_eV": {"HSE06": 1.11, "r2SCAN": 1.09, "r2SCAN_in_the_large_cell": 1.1}}], "by_fermi_level_in_HSE06": [{"fermi_level": "the valence band's top", "reaction": "Al_Si(-1) + Se_Si(+2) → Al_Si–Se_Si(+1)", "binding_eV": {"HSE06": 1.5}}, {"fermi_level": "mid-gap", "reaction": "Al_Si(-1) + Se_Si(+1) → Al_Si–Se_Si(+1) + e⁻", "binding_eV": {"HSE06": 1.46}}, {"fermi_level": "the conduction band's bottom", "reaction": "Al_Si(-1) + Se_Si(0) → Al_Si–Se_Si(0) + e⁻", "binding_eV": {"HSE06": 0.87}}], "between_neutral_defects_in_HSE06": {"binding_eV": {"HSE06": 2.01}, "with_their_carriers_in_the_crystal": ["Al_Si(-1)"]}, "further_apart_in_r2SCAN": {"charge": 1, "about": "Some pairings beyond nearest neighbours, on the nearest pair's kinds of site, each relaxed once at its spin, with no search. A negative energy means that it's bound more strongly.", "pairings": [{"sites_apart_Å": 3.85, "energy_above_the_nearest_pair_eV": {"r2SCAN": 0.85}}, {"sites_apart_Å": 4.52, "energy_above_the_nearest_pair_eV": {"r2SCAN": 0.94}}, {"sites_apart_Å": 5.45, "energy_above_the_nearest_pair_eV": {"r2SCAN": 1.02}}]}}, "stable_charges_in_HSE06": [1, 0], "charge_transition_levels": [{"transition": "(+1/0)", "above_valence_band_eV": {"HSE06": 0.92, "r2SCAN": 0.59, "r2SCAN_in_the_large_cell": 0.58}, "below_conduction_band_in_HSE06_eV": 0.22}], "levels_at_or_just_beyond_an_edge_in_HSE06": [{"transition": "(0/-1)", "above_valence_band_eV": {"HSE06": 1.22, "r2SCAN": 0.89, "r2SCAN_in_the_large_cell": 0.84}, "below_conduction_band_in_HSE06_eV": -0.08}], "parts_alone": {"Al_Si": {"stable_charges_in_HSE06": [-1], "charge_transition_levels": []}, "Se_Si": {"stable_charges_in_HSE06": [2, 1, 0], "charge_transition_levels": [{"transition": "(+2/+1)", "above_valence_band_eV": {"HSE06": 0.54, "r2SCAN": 0.22, "r2SCAN_in_the_large_cell": 0.22}, "below_conduction_band_in_HSE06_eV": 0.61}, {"transition": "(+1/0)", "above_valence_band_eV": {"HSE06": 0.9, "r2SCAN": 0.58, "r2SCAN_in_the_large_cell": 0.57}, "below_conduction_band_in_HSE06_eV": 0.24}]}}, "states": [{"method": "HSE06, with r²SCAN's change to the finer mesh in its energy", "charge": 1, "stable_for_fermi_levels_eV": [0.0, 0.92], "net_spin_μB": 0, "structure": "One Al lies on a 4-fold site of Si, with 3 Si at 2.41 Å and 1 Se at 2.58 Å. One Se lies on a 4-fold site of Si, with 3 Si at 2.47 Å and 1 Al at 2.58 Å. Those two atoms are 2.58 Å apart.", "energy_eV": {"HSE06": -4735.66}, "of_which_Kumagai_Oba_correction_eV": 0.126, "nearest_atoms": ["Al -0.75 0.74 0.75", "Se 0.75 -0.74 -0.75", "Si -2.07 2.07 -0.76", "Si 0.76 2.07 2.07", "Si -2.07 -0.77 2.07", "Si 2.14 -2.14 0.74", "Si -0.74 -2.14 -2.14", "Si 2.14 0.74 -2.14"]}, {"method": "HSE06, with r²SCAN's change to the finer mesh in its energy", "charge": 0, "stable_for_fermi_levels_eV": [0.92, 1.14], "net_spin_μB": 1, "structure": "One Se lies on a 4-fold site of Si, with 3 Si at 2.49 to 2.50 Å and 1 Al at 2.55 Å. One Al lies on a 4-fold site of Si, with 3 Si at 2.41 Å and 1 Se at 2.55 Å. Those two atoms are 2.55 Å apart. Its largest moments, in μB, are 0.13 on Si, 0.13 on Si and 0.13 on Si.", "energy_eV": {"HSE06": -4734.737}, "of_which_Kumagai_Oba_correction_eV": 0, "nearest_atoms": ["Se 0.74 0.74 -0.74", "Al -0.74 -0.74 0.74", "Si -2.09 -2.09 -0.72", "Si 0.72 -2.09 2.09", "Si -2.09 0.72 2.09", "Si 2.11 -0.82 -2.12", "Si -0.82 2.11 -2.12", "Si 2.12 2.12 0.83"]}, {"method": "HSE06, with r²SCAN's change to the finer mesh in its energy", "charge": -1, "stable_for_fermi_levels_eV": null, "net_spin_μB": 0, "structure": "One Al lies on a 4-fold site of Si, with 3 Si at 2.41 Å and 1 Se at 2.54 Å. One Se lies on a 4-fold site of Si, with 3 Si at 2.52 Å and 1 Al at 2.54 Å. Those two atoms are 2.54 Å apart.", "energy_eV": {"HSE06": -4733.514}, "of_which_Kumagai_Oba_correction_eV": 0.058}], "search": {"charges_tried": [-3, -2, -1, 0, 1, 2, 3], "r2SCAN_relaxations_in_the_small_cell": 263, "r2SCAN_relaxations_in_the_main_cell": 7, "HSE06_relaxations": 3}, "host_crystal": {"lattice": "relaxed in r²SCAN", "primitive_cell_Å": ["0.0000 2.7221 -2.7221", "-2.7221 -2.7221 0.0000", "0.0000 2.7221 2.7221"], "atoms_Å": ["Si -2.0415 0.6805 -2.0416", "Si -0.6805 2.0416 2.0416"], "static_permittivity_in_r2SCAN_xx_yy_zz": [11.7, 11.7, 11.7], "supercells": {"small": {"atoms": 64, "nearest_image_Å": 10.9}, "main": {"atoms": 216, "nearest_image_Å": 16.3, "matrix": [[-3, -6, -3], [-3, 0, 3], [-3, 0, -3]], "k_point": [0.23, -0.23, -0.25]}, "large": {"atoms": 512, "nearest_image_Å": 21.8}}}, "run_times": ["search of many r²SCAN relaxations, four at a time, in the small cell, 11 runs (64 atoms): 215 to 937 s each on 16 vCPUs (AMD EPYC).", "r²SCAN relaxation, in the main cell, 11 runs: 70 to 244 s each on 8 vCPUs (AMD EPYC, Intel Xeon).", "HSE06 band edges, in the primitive cell (2 atoms): 7 s on 32 vCPUs (AMD EPYC).", "r²SCAN band edges, in the primitive cell, 2 runs (2 atoms): 6 to 14 s each on 32 vCPUs (AMD EPYC).", "HSE06 relaxation, in the main cell, 4 runs: 7 to 16 s each on one H100.", "r²SCAN single point, in the main cell on 2×2×2 k-points, 10 runs: 87 to 304 s each on 16 vCPUs (AMD EPYC).", "r²SCAN single point, in the main cell, 3 runs: 71 to 173 s each on 8 vCPUs (AMD EPYC, Intel Xeon).", "r²SCAN relaxation, in the large cell: 113 s on 32 vCPUs (AMD EPYC).", "r²SCAN relaxation, in the large cell, 3 runs: 10 to 19 s each on one H100."]}